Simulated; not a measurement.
{"formula": "KNa2CrH6", "space_group": "P2_1/c", "property": "magnetic ordering temperature, exchange couplings and magnons", "method": {"name": "r²SCAN fit to collinear orders' energies, with a classical Monte Carlo", "program": "The DFT code and UppASD 6.0.2", "known_error": "On insulators in our tests, it came within a quarter of the measured ordering temperature for 8 of 17, and was mostly too high."}, "notes": ["The couplings are from the energies of collinear orders, with the relaxed crystal held. 17 runs were made, in cells of up to 40 atoms. The k-meshes have 18 to 36 points.", "The Curie–Weiss temperature is much rougher than an ordering temperature, and can have the wrong sign where couplings compete.", "A coupling's neighbours are the number of such pairs that an atom of its first site has, on average.", "With the same couplings, quantum spins S would have mean-field and Curie–Weiss temperatures (S + 1)/S times as large as these classical ones.", "For Cr, Mn, Fe and Ni, r²SCAN's couplings are about 1.2 to 2.2 times too strong (judging by Alaei et al., arXiv:2504.15764). Classical spins order too low, which partly hides that in the temperature.", "The remaining notes are on the crystal's structure and ground state.", "r²SCAN can choose the wrong magnetic order, or give one to a crystal that really has none."], "caution": "The crystal's structure or ground state is in some doubt; see the notes after the results.", "values": {"curie_temperature_K": 22, "mean_field_temperature_K": 30, "curie_weiss_temperature_K": 30, "model_keeps_the_order": true, "magnon_bandwidth_meV": 9.7, "spin_wave_stiffness_meV_Å2": 24, "exchange_stiffness_pJ_per_m": 0.22, "mean_spins_with_what_they_induce_μB": {"Cr": 3.0}, "chief_couplings": [{"pair": "Cr–Cr", "distance_Å": 5.47, "neighbours": 2, "J_meV": 0.61}, {"pair": "Cr–Cr", "distance_Å": 5.66, "neighbours": 4, "J_meV": 0.96}, {"pair": "Cr–Cr", "distance_Å": 5.66, "neighbours": 4, "J_meV": 0.85}, {"pair": "Cr–Cr", "distance_Å": 5.89, "neighbours": 2, "J_meV": -0.28}, {"pair": "Cr–Cr", "distance_Å": 8.04, "neighbours": 2, "J_meV": -0.1}]}, "structure": {"cell": {"a": 5.475, "b": 5.891, "c": 9.642, "beta": 124.41}, "sites": [["K", "2a", 0, 0, 0], ["Na", "4e", 0.2192, 0.0089, 0.7206], ["Cr", "2d", 0.5, 0, 0.5], ["H", "4e", 0.2219, 0.1428, 0.4933], ["H", "4e", 0.232, 0.6929, 0.8585], ["H", "4e", 0.4561, 0.1589, 0.335]], "relaxed_in": "r²SCAN", "starting_structure": "a calculated one from the Alexandria database"}, "ground_state": {"method": "r²SCAN", "program": "dft", "energy_above_hull_meV_per_atom": 36, "magnetic_order": "ferromagnetic"}, "notes_on_the_results": {"notes": ["They are fitted to E = −Σ J e·e over pairs of unit vectors, so a positive J favours parallel spins. There are 6 couplings, out to 8.0 Å, which take in those of longer bonds. Of the couplings, 1 is too small to tell from none, and taken as none. The fit has no separate term for one bond within that reach, at 8.04 Å, so its coupling is either missing or taken in by others. The fit misses the energies by 0.05 meV per spin, where those energies span 7.3 meV per spin.", "All of one atom's couplings add up to: Cr +7.70 meV.", "In the model this order is stable against every small turn, so no spiral, canting or other order lies lower.", "The magnons are from linear spin-wave theory without anisotropy. Their stiffness is the geometric mean of three principal values that run from 12 to 38 meV Å².", "The remaining notes are on the crystal's structure and ground state.", "Without a U, the gap in r²SCAN of a compound with moments on an open d shell can be several times too narrow."]}, "run_times": {"this_property": ["r²SCAN single point, 16 runs (spin-polarised): from 7 s (20 atoms, 36 k-points) to 26 s (40 atoms, 24 k-points) on 16 vCPUs, summing to 3.4 min.", "r²SCAN single point (20 atoms, 36 k-points, spin-polarised): 20 s on 4 vCPUs (Intel Xeon).", "UppASD, classical Heisenberg Monte Carlo temperature scan with the model's ground state and spin waves (2 spins and 14 couplings per cell, supercells of some thousands of spins): 14 s on 16 vCPUs (Intel Xeon).", "Together these used 59 vCPU-minutes."]}}